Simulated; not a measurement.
{"formula": "Mg6In2N", "space_group": "P4/mmm", "property": "optical response and colour of a metal", "method": {"name": "r²SCAN", "program": "dft", "known_error": "In our tests on 21 metals, its reflectance near 633 nm missed the measured one by 4 percentage points in the median, but by 19 to 28 in copper, TiN and AuAl₂, and in an earlier test by 38 in VN."}, "notes": ["The spectrum is that of independent particles, without local fields or spin–orbit coupling. The free electrons' damping isn't calculated, but taken as 0.1 eV. The transitions between bands are smeared by 0.1 eV, and their lifetimes, which would smooth peaks and dips, are left out.", "A reflectance is a flat surface's at normal incidence, and the colour is that of its mirror reflection in daylight. They and ε are means over polarisations. The film is free-standing and has that mean ε, and the sunlight is AM1.5G. The sphere is far smaller than the wavelength, and a value for a range is a mean over photon energy. The dip is the lowest clear local minimum from 390 to 750 nm, and its place is only rough.", "The lowest plasmon is taken as the first energy at which ε₁ rises through zero with an ε₂ under 2, or under 5 if that zero is sharp. The strongest peak of energy loss can lie far higher. Over 8 eV ε₁ often grazes zero, so the plasmon can be many eV wide, and another zero could have counted. Its energy hasn't been tested against measurement."], "values": {"unscreened_plasma_energy_of_free_electrons_eV": 5.19, "least_unscreened_plasma_energy_over_polarisations_eV": 4.94, "polarisation_of_plasmon_and_onset": "none, as they are those of the mean ε", "lowest_plasmon_eV": 12.2, "interband_onset_eV": null, "reflectance_percent": {"450 nm": 62, "550 nm": 66, "633 nm": 63, "650 nm": 63}, "permittivity_at_633_nm": {"ε1": -8.2, "ε2": 22}, "dip_in_reflectance": {"wavelength_nm": 440, "reflectance_percent": 61}, "interband_ε2": {"0.5 eV": 69, "0.75 eV": 50, "1 eV": 32, "1.25 eV": 28, "1.5 eV": 25, "2 eV": 21, "3 eV": 13, "5 eV": 2.5}, "plasmonic_quality_−ε1/ε2_at_633_nm": 0.37, "colour_CIELAB": {"L*": 85, "a*": -4, "b*": 1, "C*": 4}, "sunlight_absorbed_by_an_opaque_piece_percent": 32, "daylight_through_a_10_nm_film_percent": 19, "width_of_hyperbolic_range_eV": 0.0, "absorption_of_a_small_sphere_in_water_um2_per_um3": {"400 to 700 nm": 14, "700 to 1350 nm": 4.7}, "mean_interband_ε2_from_800_to_2500_nm": 38}, "structure": {"cell": {"a": 4.415, "c": 8.783}, "sites": [["Mg", "2e", 0, 0.5, 0.5], ["Mg", "2f", 0, 0.5, 0], ["Mg", "2g", 0, 0, 0.2402], ["In", "2h", 0.5, 0.5, 0.2637], ["N", "1a", 0, 0, 0]], "relaxed_in": "r²SCAN", "starting_structure": "a calculated one, made by putting other elements into a structure from the Materials Project or the Crystallography Open Database and relaxing it with the learned potential PET-OMat"}, "ground_state": {"method": "r²SCAN", "program": "dft", "energy_above_hull_meV_per_atom": 36, "magnetic_order": "none"}, "notes_on_the_results": {"notes": ["The free electrons' plasma energy is 5.19 eV (5.3 across c and 4.9 along c). With the transitions between bands, the lowest plasmon lies at 12.20 eV, where the mean ε₁ rises through zero and ε₂, with the free electrons' part, is 0.29.", "The mean ε₂ of the transitions between bands is already over 1 at 0.3 eV, the lowest energy that is looked at, so no onset is given. A clear window, in which it stays under 1 just above the plasmon, is looked for only where the plasmon lies under 5 eV.", "At 633 nm, by axis, ε is −11 + 24i across c and −2.5 + 18i along c. Depending on the polarisation, it reflects 66% across c and 55% along c, a contrast of 12 points by the unrounded values.", "The absorption of a small sphere of it in water has no strong, clear peak between 0.5 and 5 eV, but rises to 181 μm² per μm³ by 5 eV. The sphere's plasmon needs ε₁ near −3.5 and a small ε₂."]}, "run_times": {"this_property": ["r²SCAN single point with independent-particle optics (9 atoms, 384 k-points, 50 empty bands): 9.3 min on 4 vCPUs (AMD EPYC)."]}}